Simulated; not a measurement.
{"formula": "CaFe2O4", "space_group": "Pnma", "property": "magnetocrystalline anisotropy and orbital moments", "method": {"name": "r²SCAN with spin–orbit coupling, in the projected form, by second variation, without the spins' canting", "program": "dft", "known_error": "On insulators with first-row d³ or high-spin d⁵ ions in our tests, it missed the measured anisotropy by up to 0.35 meV per magnetic atom. On eight of those in the DFT code, second variation missed by up to 0.13 meV, which was half of that crystal's measured value, and gave the wrong sign for one with a tiny anisotropy. r²SCAN has no unique form for spins that can tilt. On 60 random magnets with small cells, in the DFT code but with older PAW data and coarser k-meshes, the spin–orbit part in its multicollinear form, which we trust less, differed from the projected form's by a median of 21%, and had the other sign for 6."}, "notes": ["The anisotropy is for 0 K, and includes the dipolar energy. We haven't tested the orbital moments against measurements.", "The remaining notes are on the crystal's structure and ground state.", "In our tests on oxides, the gap in r²SCAN with a U missed measured ones by 0.5 eV on average, and was about as often too wide as too narrow.", "r²SCAN+U can choose the wrong magnetic order, or give one to a crystal that really has none."], "values": {"anisotropy_constant_MJ_per_m3": 0.48, "anisotropy_energy_meV_per_magnetic_atom": 0.11, "easy_axis": "b", "hard_axis": "a", "direction_is_clear_of_the_known_error": false, "orbital_moments_μB": {"spins along b": {"Fe1": 0.017, "Fe2": 0.016, "O1": 0.002}, "spins along c": {"Fe1": 0.017, "Fe2": 0.016, "O1": 0.002}}}, "structure": {"cell": {"a": 9.228, "b": 3.021, "c": 10.714}, "sites": [["Ca", "4c", 0.2436, 0.25, 0.1545], ["Fe", "4c", 0.0663, 0.25, 0.3877], ["Fe", "4c", 0.082, 0.25, 0.895], ["O", "4c", 0.0822, 0.25, 0.5737], ["O", "4c", 0.2927, 0.25, 0.8366], ["O", "4c", 0.3803, 0.25, 0.5243], ["O", "4c", 0.476, 0.25, 0.2825]], "relaxed_in": "r²SCAN+U (U = 2.5 eV on Fe)", "starting_structure": "a calculated one from the Materials Project"}, "ground_state": {"method": "r²SCAN+U", "program": "dft", "energy_above_hull_meV_per_atom": 0, "magnetic_order": "ferrimagnetic"}, "notes_on_the_results": {"notes": ["In the calculated order, spins are parallel out to 3.10 Å, and opposed in all of the Fe1–Fe2 pairs at 3.58 Å and in all at 3.65 Å. An element's sites are numbered as they come in the structure. The real crystal's pattern can be another.", "Spin–orbit coupling is added to the collinear state by second variation. In r²SCAN the spin moments within atomic spheres are Fe1 3.85, Fe2 −3.87, O1 0.32, O2 0.11, O3 −0.30, O4 −0.13 μB. This calculation leaves out the U, so its moments and gap differ from the ground state's. The magnetic atoms are taken to be those of Fe1 and Fe2. Without spin–orbit coupling, and on a rough k-mesh, the gap is about 1.0 eV.", "The easiest direction comes out as b. Spins along c cost 0.111 meV per magnetic atom more, and along a, the hardest, 0.160. The barrier between the first two is K = 0.48 MJ/m³. In our tests on insulators semilocal functionals have missed by as much as this K, so which direction is easiest is in some doubt.", "In meV per magnetic atom, the energy along c less that along b is made of −0.005 from spin–orbit coupling in second variation and +0.116 from the dipolar fields between the atoms (without a sample's shape). Half the change in each element's spin–orbit energy is Ca +0.000, Fe −0.002, O −0.002. That splits what two elements cause together equally between them, and would add up to the first part if second order were exact.", "Orbital moments are means over a site's atoms, projected on orthogonalised (Löwdin) atomic orbitals, in second variation, and positive where parallel to the atom's spin.", "The dipolar part is summed over the spin density of the run without spin–orbit coupling. It leaves out each atom's field on itself, taking an atom to be all the points that lie nearest to it. With touching spheres as the atoms, it would be +0.115 meV per magnetic atom, in place of +0.116.", "In its projected form, r²SCAN sees the spin density only along the direction that is being tested, so a tilt of the spins away from that direction has no exchange field. Symmetry lets the spins cant when they lie along some of these directions. The projected form leaves out the energy of that canting, which can exceed the whole anisotropy, and reverse its sign. Second variation in the multicollinear form, which includes canting but can also give an ion a false anisotropy, above all one of spin ½, would make the whole energy along c less that along b +0.116 meV per magnetic atom, in place of +0.111.", "The finest k-mesh has 648 points, with a smearing of 0.05 eV. The directions are compared by their free energies at that smearing. The PAW data and the cutoff, of 594 eV, are the defaults of the DFT code.", "The remaining notes are on the crystal's structure and ground state.", "Its opposed Fe moments are equal, as in an antiferromagnet, and it counts as ferrimagnetic only because no symmetry relates their sites."]}, "run_times": {"this_property": ["r²SCAN single point, 2 runs (28 atoms, spin-polarised): 36 s (32 k-points) and 42 s (81 k-points) on 8 vCPUs (Intel Xeon).", "NumPy and SciPy, dipolar sum over the spin density: 25 s on 8 vCPUs (Intel Xeon).", "r²SCAN single point with force-theorem magnetic anisotropy, continued from the converged state, 2 runs (28 atoms, 81 k-points, 648-point k-mesh for the non-self-consistent bands, spin-polarised): 9.7 to 12 min each on 8 vCPUs (Intel Xeon).", "Together these used 3.1 vCPU-hours."]}}